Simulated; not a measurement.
{"formula": "Sn4SI6", "space_group": "C2/m", "property": "effective masses", "method": {"name": "r²SCAN+rVV10 without spin–orbit coupling or phonons, as the bare bands' conductivity masses, averaged over each edge's carriers at 300 K", "program": "The DFT code and BoltzTraP2 26.3.1", "known_error": "In our tests against HSE06 with spin–orbit coupling, r²SCAN's mean masses were 8% off for the electrons of 12 semiconductors and 13% off for the holes of nine, which were mostly too light."}, "notes": ["A carrier's mass is the harmonic mean over directions.", "The distance to the next band is the least at one k-point, among the states within 0.1 eV of the edge.", "Spin–orbit coupling on its heavy atoms can change the masses markedly.", "Values are capped at 50 mₑ. A heavier mass is only rough, and the interpolation's noise can make it far too light.", "Coordinates of k are in the reciprocal axes of the conventional cell.", "The remaining notes are on the crystal's structure and ground state.", "The gap of a halide in r²SCAN+rVV10 is typically 25 to 35% too narrow, by our tests.", "With spin–orbit coupling a gap in r²SCAN+rVV10 is usually too narrow, so it needn't be nearer the real one than the gap without."], "caution": "The crystal's structure or ground state is in some doubt; see the notes after the results.", "values": {"electron_mass_mₑ": 0.43, "electron_masses_by_direction_mₑ": {"along b": 0.22, "along a": 0.43, "normal to the ab plane": "over 50"}, "electron_mass_within_layers_mₑ": 0.4, "electron_density_of_states_mass_mₑ": 0.62, "effective_density_of_conduction_states_at_300_K_per_cm3": 1.2e+19, "conduction_bottom_at": "zone-boundary point k = (1, 0, 0)", "distance_to_the_next_conduction_band_eV": 0.5, "hole_mass_mₑ": 0.92, "hole_masses_by_direction_mₑ": {"along b": 0.62, "at 7° from the normal to the bc plane": 0.89, "at 7° from c": 1.9}, "hole_mass_within_layers_mₑ": 0.85, "hole_density_of_states_mass_mₑ": 1.3, "effective_density_of_valence_states_at_300_K_per_cm3": 3.5e+19, "valence_top_at": "near k = (0.02, 0.21, −0.47)", "distance_to_the_next_valence_band_eV": 0.03}, "structure": {"cell": {"a": 14.187, "b": 4.409, "c": 25.246, "beta": 93.5}, "sites": [["Sn", "4i", 0.0359, 0, 0.2161], ["Sn", "4i", 0.1306, 0, 0.4834], ["Sn", "4i", 0.2048, 0, 0.6457], ["Sn", "4i", 0.2783, 0, 0.084], ["S", "4i", 0.2768, 0, 0.5518], ["I", "4i", 0.0611, 0, 0.899], ["I", "4i", 0.1377, 0, 0.3347], ["I", "4i", 0.3197, 0, 0.8179], ["I", "4i", 0.3568, 0, 0.9744], ["I", "4i", 0.3979, 0, 0.2519], ["I", "4i", 0.4307, 0, 0.4176]], "relaxed_in": "r²SCAN+rVV10", "starting_structure": "a measured one from the Crystallography Open Database"}, "ground_state": {"method": "r²SCAN+rVV10", "program": "dft", "energy_above_hull_meV_per_atom": 4, "magnetic_order": "none"}, "notes_on_the_results": {"notes": ["Electrons, whose edge lies at the zone-boundary point k = (1, 0, 0): 0.22 mₑ along b, 0.43 along a and 460 normal to the ab plane, with a harmonic mean of 0.43. Within the layers the mass runs from 0.22 mₑ along b to 2.15 along [101], with a harmonic mean of 0.40. Their density-of-states mass, with all bands and valleys, is 0.62 mₑ. At the edge's own wavevector, the next band lies 0.58 eV higher. Among the states within 0.1 eV of the edge, that vertical distance falls to about 0.50 eV.", "The remaining notes are on the crystal's structure and ground state.", "The ground state's band edges weren't searched for again with spin–orbit coupling, so its gap with that may be too wide."]}, "run_times": {"this_property": ["r²SCAN+rVV10 single point with band energies, 6 runs (22 atoms, 15 k-points): from 23 s (bands at 28 k-points) to 1.9 min (bands at 257 k-points) on 16 vCPUs (AMD EPYC), summing to 8.3 min.", "r²SCAN+rVV10 single point with band energies (22 atoms, 15 k-points, bands at 1 k-point): 36 s on 4 vCPUs (Intel Xeon).", "BoltzTraP2, band interpolation and Boltzmann transport (22 atoms, 4 bands, 598 irreducible k-points): 13 s on 4 vCPUs (AMD EPYC).", "Together these used 2.3 vCPU-hours."]}}